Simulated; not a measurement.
{"material": "amorphous Sm₀.₉Nb₀.₁O₁.₆ on GaN", "family": "amorphous insulators on GaN and silicon carbide", "design": {"channel": "GaN", "host": "Sm", "guest": "Nb", "share": 0.1, "nitrogen": 0}, "what": "one periodic stack of amorphous Sm₀.₉Nb₀.₁O₁.₆ and GaN(0001), with two interfaces", "formula": "Ga120Nb4Sm36H18N120O73", "method": "Quenched from the melt with the learned potential PET-MAD, and partly relaxed in r²SCAN (our DFT code) with the channel's inner planes held. The barriers use this stack's line-up, HSE06 edges for the channel, and dielectric-dependent PBE0 edges for the vibrating glass. The channel is two mirrored halves, whose backs are capped with hydrogen and face each other across a gap.", "check_against_measurements": {"summary": "Barriers for holes were compared with 18 photoemission values from three groups, mostly of simple oxides on GaN. A change of insulator within one group's values was 0.63 eV off, against 1.03 eV for predicting no change, but among the metal oxides alone it was hardly better than predicting no change. Barriers for electrons failed the same check (1.6 eV off, no better than no change), and oxynitrides, the interface's own dipole and the other properties are unchecked.", "properties": {"barrier for holes": {"bar": "missed, with an error in a change of 0.63 eV, where 0.5 was allowed and predicting no change gives 1.03", "least_change_taken_as_resolved": "0.65 eV"}}, "failed": {"barrier for electrons": "an error in a change of 1.63 eV, against a bar of 0.50 and 1.60 for predicting no change"}}, "known_limit": "Against 12 measured cases on GaN and SiC, ten of this method's conduction edges were within about 0.8 eV, as often high as low. MgO's was about 3 eV too low, and that of an oxide of Al and Ti 1.5 eV too high. So a change in the barrier for electrons between insulators was no better than predicting none. Where our DFT code holds a lanthanide's 4f shell in the core, it uses pslibrary's PAW files with an added f projector. That projector was set by agreement with VASP, so a repeat in VASP isn't wholly independent.", "caveats": ["The learned potential treated Sm as Y. DFT has Sm with its 4f shell in the core, so the edges leave out any 4f levels.", "By our own rule, a cell is partly crystallised if its cations' strongest Bragg peak is over half a perfect crystal's. Glassy ones have 0.15 to 0.4 of it, and some lie between.", "The hybrid's gaps of these glasses can miss those of real films by about 2 eV either way. Silica's is 9.9 eV against a measured 8.9 (Afanas'ev and Stesmans, 2000), and MgO's barriers on GaN are 2.3 eV for holes and 0.1 for electrons, against a measured 1.2 and 2.8 (Supardan and colleagues, 2019)."], "quench_ps": 13.8, "partly_crystallised": false, "strongest_bragg_peak_of_the_cations": 0.414, "barriers_ev": {"electrons": 1.736, "holes": 0.505}, "r2scan_gap_at_one_k_point_ev": 2.408, "largest_force_left_ev_angstrom": 0.097, "structure_from_learned_potential": {"lattice_angstrom": [[9.567, 5.524, 0.0], [-9.567, 5.524, 0.0], [0.0, 0.0, 45.933]], "sites_fractional": [["Ga", 0.9976, 0.4954, 0.6108], ["Ga", 0.1652, 0.8303, 0.6096], ["Ga", 0.0022, 0.997, 0.6107], ["Ga", 0.1661, 0.3333, 0.6096], ["Ga", 0.333, 0.6637, 0.6116], ["Ga", 0.3282, 0.1619, 0.6101], ["Ga", 0.4986, 0.4936, 0.6107], ["Ga", 0.6685, 0.8319, 0.6127], ["Ga", 0.4979, 0.9973, 0.6127], ["Ga", 0.6631, 0.3269, 0.6106], ["Ga", 0.8314, 0.6632, 0.6029], ["Ga", 0.8332, 0.1647, 0.6124], ["N", 0.1652, 0.6632, 0.5971], ["N", 0.3325, 0.9966, 0.5968], ["N", 0.1638, 0.1652, 0.5964], ["N", 0.3346, 0.4986, 0.5966], ["N", 0.5016, 0.8321, 0.5983], ["N", 0.4971, 0.3275, 0.5965], ["N", 0.6643, 0.6644, 0.5967], ["N", 0.8344, 0.9976, 0.598], ["N", 0.6654, 0.1609, 0.5974], ["N", 0.8305, 0.4955, 0.5963], ["N", 0.9989, 0.8303, 0.5955], ["N", 0.9977, 0.3302, 0.5967], ["Ga", 0.1668, 0.666, 0.5545], ["Ga", 0.3344, 0.0, 0.5544], ["Ga", 0.1666, 0.1668, 0.554], ["Ga", 0.3335, 0.5001, 0.5543], ["Ga", 0.5003, 0.8337, 0.5552], ["Ga", 0.4996, 0.3326, 0.5543], ["Ga", 0.6644, 0.6668, 0.5536], ["Ga", 0.8332, 0.9999, 0.5551], ["Ga", 0.6663, 0.165, 0.5548], ["Ga", 0.833, 0.4976, 0.5533], ["Ga", 0.0015, 0.8348, 0.5529], ["Ga", 0.9993, 0.3323, 0.5544], ["N", 0.0, 0.5, 0.5404], ["N", 0.1667, 0.8333, 0.5404], ["N", 0.0, 0.0, 0.5404], ["N", 0.1667, 0.3333, 0.5404], ["N", 0.3333, 0.6667, 0.5404], ["N", 0.3333, 0.1667, 0.5404], ["N", 0.5, 0.5, 0.5404], ["N", 0.6667, 0.8333, 0.5404], ["N", 0.5, 0.0, 0.5404], ["N", 0.6667, 0.3333, 0.5404], ["N", 0.8333, 0.6667, 0.5404], ["N", 0.8333, 0.1667, 0.5404], ["Ga", 0.0, 0.5, 0.4978], ["Ga", 0.1667, 0.8333, 0.4978], ["Ga", 0.0, 0.0, 0.4978], ["Ga", 0.1667, 0.3333, 0.4978], ["Ga", 0.3333, 0.6667, 0.4978], ["Ga", 0.3333, 0.1667, 0.4978], ["Ga", 0.5, 0.5, 0.4978], ["Ga", 0.6667, 0.8333, 0.4978], ["Ga", 0.5, 0.0, 0.4978], ["Ga", 0.6667, 0.3333, 0.4978], ["Ga", 0.8333, 0.6667, 0.4978], ["Ga", 0.8333, 0.1667, 0.4978], ["N", 0.1667, 0.6667, 0.4838], ["N", 0.3333, 1.0, 0.4838], ["N", 0.1667, 0.1667, 0.4838], ["N", 0.3333, 0.5, 0.4838], ["N", 0.5, 0.8333, 0.4838], ["N", 0.5, 0.3333, 0.4838], ["N", 0.6667, 0.6667, 0.4838], ["N", 0.8333, 1.0, 0.4838], ["N", 0.6667, 0.1667, 0.4838], ["N", 0.8333, 0.5, 0.4838], ["N", 0.0, 0.8333, 0.4838], ["N", 1.0, 0.3333, 0.4838], ["Ga", 0.1667, 0.6667, 0.4412], ["Ga", 0.3333, 1.0, 0.4412], ["Ga", 0.1667, 0.1667, 0.4412], ["Ga", 0.3333, 0.5, 0.4412], ["Ga", 0.5, 0.8333, 0.4412], ["Ga", 0.5, 0.3333, 0.4412], ["Ga", 0.6667, 0.6667, 0.4412], ["Ga", 0.8333, 1.0, 0.4412], ["Ga", 0.6667, 0.1667, 0.4412], ["Ga", 0.8333, 0.5, 0.4412], ["Ga", 0.0, 0.8333, 0.4412], ["Ga", 1.0, 0.3333, 0.4412], ["N", 0.0, 0.5, 0.4273], ["N", 0.1667, 0.8333, 0.4273], ["N", 0.0, 0.0, 0.4273], ["N", 0.1667, 0.3333, 0.4273], ["N", 0.3333, 0.6667, 0.4273], ["N", 0.3333, 0.1667, 0.4273], ["N", 0.5, 0.5, 0.4273], ["N", 0.6667, 0.8333, 0.4273], ["N", 0.5, 0.0, 0.4273], ["N", 0.6667, 0.3333, 0.4273], ["N", 0.8333, 0.6667, 0.4273], ["N", 0.8333, 0.1667, 0.4273], ["Ga", 0.0, 0.5, 0.3847], ["Ga", 0.1667, 0.8333, 0.3847], ["Ga", 0.0, 0.0, 0.3847], ["Ga", 0.1667, 0.3333, 0.3847], ["Ga", 0.3333, 0.6667, 0.3847], ["Ga", 0.3333, 0.1667, 0.3847], ["Ga", 0.5, 0.5, 0.3847], ["Ga", 0.6667, 0.8333, 0.3847], ["Ga", 0.5, 0.0, 0.3847], ["Ga", 0.6667, 0.3333, 0.3847], ["Ga", 0.8333, 0.6667, 0.3847], ["Ga", 0.8333, 0.1667, 0.3847], ["N", 0.1667, 0.6667, 0.3707], ["N", 0.3333, 1.0, 0.3707], ["N", 0.1667, 0.1667, 0.3707], ["N", 0.3333, 0.5, 0.3707], ["N", 0.5, 0.8333, 0.3707], ["N", 0.5, 0.3333, 0.3707], ["N", 0.6667, 0.6667, 0.3707], ["N", 0.8333, 1.0, 0.3707], ["N", 0.6667, 0.1667, 0.3707], ["N", 0.8333, 0.5, 0.3707], ["N", 0.0, 0.8333, 0.3707], ["N", 1.0, 0.3333, 0.3707], ["H", 0.3333, 1.0, 0.3485], ["H", 0.1667, 0.1667, 0.3485], ["H", 0.3333, 0.5, 0.3485], ["H", 0.5, 0.8333, 0.3485], ["H", 0.6667, 0.6667, 0.3485], ["H", 0.6667, 0.1667, 0.3485], ["H", 0.8333, 0.5, 0.3485], ["H", 0.0, 0.8333, 0.3485], ["H", 1.0, 0.3333, 0.3485], ["Ga", 0.003, 0.5067, 0.9963], ["Ga", 0.1801, 0.8452, 0.9993], ["Ga", 0.0022, 0.9992, 0.9978], ["Ga", 0.1645, 0.3318, 0.996], ["Ga", 0.3291, 0.6634, 0.9964], ["Ga", 0.3379, 0.176, 0.9997], ["Ga", 0.5038, 0.5175, 0.0029], ["Ga", 0.6719, 0.8387, 0.0087], ["Ga", 0.5051, 0.0022, 0.9974], ["Ga", 0.6633, 0.3404, 0.9994], ["Ga", 0.8401, 0.6712, 0.0087], ["Ga", 0.8342, 0.1743, 0.9994], ["N", 0.1688, 0.6715, 0.0124], ["N", 0.3437, 0.0101, 0.014], ["N", 0.1655, 0.1672, 0.0127], ["N", 0.3274, 0.4998, 0.0135], ["N", 0.4992, 0.8308, 0.013], ["N", 0.5028, 0.3466, 0.0146], ["N", 0.6768, 0.6754, 0.0176], ["N", 0.8379, 0.0075, 0.0143], ["N", 0.6661, 0.1727, 0.0131], ["N", 0.8364, 0.5018, 0.0138], ["N", 0.0078, 0.8376, 0.0143], ["N", 0.0027, 0.3407, 0.0126], ["Ga", 0.1666, 0.6668, 0.0552], ["Ga", 0.3352, 0.0019, 0.0561], ["Ga", 0.1672, 0.168, 0.0554], ["Ga", 0.3304, 0.4993, 0.0558], ["Ga", 0.4966, 0.8327, 0.0567], ["Ga", 0.5001, 0.3341, 0.0566], ["Ga", 0.6663, 0.6659, 0.0597], ["Ga", 0.8367, 0.0037, 0.0572], ["Ga", 0.6662, 0.1668, 0.0557], ["Ga", 0.8342, 0.4974, 0.0571], ["Ga", 0.0038, 0.8367, 0.0573], ["Ga", 0.0017, 0.3352, 0.0552], ["N", 0.0, 0.5, 0.0705], ["N", 0.1667, 0.8333, 0.0705], ["N", 0.0, 0.0, 0.0705], ["N", 0.1667, 0.3333, 0.0705], ["N", 0.3333, 0.6667, 0.0705], ["N", 0.3333, 0.1667, 0.0705], ["N", 0.5, 0.5, 0.0705], ["N", 0.6667, 0.8333, 0.0705], ["N", 0.5, 0.0, 0.0705], ["N", 0.6667, 0.3333, 0.0705], ["N", 0.8333, 0.6667, 0.0705], ["N", 0.8333, 0.1667, 0.0705], ["Ga", 0.0, 0.5, 0.1131], ["Ga", 0.1667, 0.8333, 0.1131], ["Ga", 0.0, 0.0, 0.1131], ["Ga", 0.1667, 0.3333, 0.1131], ["Ga", 0.3333, 0.6667, 0.1131], ["Ga", 0.3333, 0.1667, 0.1131], ["Ga", 0.5, 0.5, 0.1131], ["Ga", 0.6667, 0.8333, 0.1131], ["Ga", 0.5, 0.0, 0.1131], ["Ga", 0.6667, 0.3333, 0.1131], ["Ga", 0.8333, 0.6667, 0.1131], ["Ga", 0.8333, 0.1667, 0.1131], ["N", 0.1667, 0.6667, 0.127], ["N", 0.3333, 1.0, 0.127], ["N", 0.1667, 0.1667, 0.127], ["N", 0.3333, 0.5, 0.127], ["N", 0.5, 0.8333, 0.127], ["N", 0.5, 0.3333, 0.127], ["N", 0.6667, 0.6667, 0.127], ["N", 0.8333, 1.0, 0.127], ["N", 0.6667, 0.1667, 0.127], ["N", 0.8333, 0.5, 0.127], ["N", 0.0, 0.8333, 0.127], ["N", 1.0, 0.3333, 0.127], ["Ga", 0.1667, 0.6667, 0.1696], ["Ga", 0.3333, 1.0, 0.1696], ["Ga", 0.1667, 0.1667, 0.1696], ["Ga", 0.3333, 0.5, 0.1696], ["Ga", 0.5, 0.8333, 0.1696], ["Ga", 0.5, 0.3333, 0.1696], ["Ga", 0.6667, 0.6667, 0.1696], ["Ga", 0.8333, 1.0, 0.1696], ["Ga", 0.6667, 0.1667, 0.1696], ["Ga", 0.8333, 0.5, 0.1696], ["Ga", 0.0, 0.8333, 0.1696], ["Ga", 1.0, 0.3333, 0.1696], ["N", 0.0, 0.5, 0.1836], ["N", 0.1667, 0.8333, 0.1836], ["N", 0.0, 0.0, 0.1836], ["N", 0.1667, 0.3333, 0.1836], ["N", 0.3333, 0.6667, 0.1836], ["N", 0.3333, 0.1667, 0.1836], ["N", 0.5, 0.5, 0.1836], ["N", 0.6667, 0.8333, 0.1836], ["N", 0.5, 0.0, 0.1836], ["N", 0.6667, 0.3333, 0.1836], ["N", 0.8333, 0.6667, 0.1836], ["N", 0.8333, 0.1667, 0.1836], ["Ga", 0.0, 0.5, 0.2262], ["Ga", 0.1667, 0.8333, 0.2262], ["Ga", 0.0, 0.0, 0.2262], ["Ga", 0.1667, 0.3333, 0.2262], ["Ga", 0.3333, 0.6667, 0.2262], ["Ga", 0.3333, 0.1667, 0.2262], ["Ga", 0.5, 0.5, 0.2262], ["Ga", 0.6667, 0.8333, 0.2262], ["Ga", 0.5, 0.0, 0.2262], ["Ga", 0.6667, 0.3333, 0.2262], ["Ga", 0.8333, 0.6667, 0.2262], ["Ga", 0.8333, 0.1667, 0.2262], ["N", 0.1667, 0.6667, 0.2401], ["N", 0.3333, 1.0, 0.2401], ["N", 0.1667, 0.1667, 0.2401], ["N", 0.3333, 0.5, 0.2401], ["N", 0.5, 0.8333, 0.2401], ["N", 0.5, 0.3333, 0.2401], ["N", 0.6667, 0.6667, 0.2401], ["N", 0.8333, 1.0, 0.2401], ["N", 0.6667, 0.1667, 0.2401], ["N", 0.8333, 0.5, 0.2401], ["N", 0.0, 0.8333, 0.2401], ["N", 1.0, 0.3333, 0.2401], ["H", 0.3333, 1.0, 0.2623], ["H", 0.1667, 0.1667, 0.2623], ["H", 0.3333, 0.5, 0.2623], ["H", 0.5, 0.8333, 0.2623], ["H", 0.6667, 0.6667, 0.2623], ["H", 0.6667, 0.1667, 0.2623], ["H", 0.8333, 0.5, 0.2623], ["H", 0.0, 0.8333, 0.2623], ["H", 1.0, 0.3333, 0.2623], ["O", 0.3227, 0.6568, 0.9564], ["O", 0.9557, 0.3128, 0.9061], ["Sm", 0.5112, 0.422, 0.9399], ["Nb", 0.7899, 0.4845, 0.7406], ["O", 0.9963, 0.2892, 0.7089], ["O", 0.3566, 0.3797, 0.7023], ["Sm", 0.0183, 0.119, 0.7437], ["Sm", 0.3968, 0.3758, 0.7533], ["Sm", 0.438, 0.6314, 0.8684], ["Sm", 0.8586, 0.0042, 0.6763], ["Sm", 0.9522, 0.1078, 0.9321], ["O", 0.7702, 0.4761, 0.8959], ["Sm", 0.1693, 0.132, 0.8031], ["O", 0.6598, 0.3173, 0.65], ["O", 0.4627, 0.9732, 0.8427], ["O", 0.115, 0.6348, 0.8975], ["O", 0.6673, 0.3776, 0.96], ["O", 0.9338, 0.7802, 0.8971], ["O", 0.9936, 0.5233, 0.9556], ["O", 0.6184, 0.1581, 0.9019], ["O", 0.2431, 0.4514, 0.8853], ["Sm", 0.0554, 0.7427, 0.9296], ["O", 0.4022, 0.2929, 0.7973], ["O", 0.8506, 0.3787, 0.7628], ["Nb", 0.1706, 0.98, 0.6759], ["Sm", 0.7999, 0.2586, 0.8072], ["Sm", 0.0848, 0.9554, 0.8706], ["O", 0.9675, 0.9607, 0.9597], ["O", 0.1715, 0.2976, 0.8308], ["O", 0.4985, 0.8287, 0.6997], ["O", 0.5902, 0.0906, 0.7897], ["O", 0.3059, 0.1486, 0.6499], ["O", 0.1475, 0.3209, 0.956], ["Sm", 0.7787, 0.9319, 0.8127], ["Sm", 0.3892, 0.0563, 0.9339], ["Sm", 0.4001, 0.8528, 0.7979], ["O", 0.9577, 0.5215, 0.7113], ["O", 0.0561, 0.9071, 0.7077], ["O", 0.6511, 0.3191, 0.8281], ["Sm", 0.5017, 0.6508, 0.6765], ["Sm", 0.0101, 0.2744, 0.8633], ["Nb", 0.4621, 0.9749, 0.6937], ["O", 0.6398, 0.1272, 0.7055], ["O", 0.078, 0.1383, 0.8886], ["O", 0.2307, 0.6414, 0.771], ["O", 0.5096, 0.4754, 0.8549], ["O", 0.8574, 0.1214, 0.7792], ["O", 0.6811, 0.404, 0.7068], ["Sm", 0.6009, 0.3084, 0.8748], ["Sm", 0.953, 0.5653, 0.8623], ["O", 0.8383, 0.1622, 0.6526], ["O", 0.747, 0.7283, 0.7953], ["Sm", 0.7319, 0.6767, 0.8786], ["O", 0.0132, 0.9754, 0.6505], ["O", 0.9796, 0.9555, 0.8294], ["O", 0.1692, 0.3491, 0.65], ["O", 0.3285, 0.6579, 0.6513], ["Sm", 0.2984, 0.2927, 0.8717], ["Sm", 0.6451, 0.9914, 0.8775], ["O", 0.5549, 0.6142, 0.9088], ["Sm", 0.2852, 0.8157, 0.8688], ["O", 0.4302, 0.5482, 0.7823], ["O", 0.4478, 0.8016, 0.8958], ["O", 0.6841, 0.8223, 0.6528], ["Sm", 0.4496, 0.1385, 0.8143], ["Sm", 0.1511, 0.6472, 0.6765], ["Sm", 0.8208, 0.3284, 0.6799], ["O", 0.9848, 0.9465, 0.7722], ["O", 0.9813, 0.4897, 0.6503], ["O", 0.2387, 0.5393, 0.7077], ["Sm", 0.6045, 0.5066, 0.8105], ["Sm", 0.5422, 0.7816, 0.9374], ["O", 0.8947, 0.672, 0.7524], ["O", 0.5105, 0.4898, 0.6502], ["O", 0.5105, 0.9786, 0.9581], ["O", 0.5667, 0.6422, 0.7229], ["Sm", 0.0705, 0.4628, 0.7429], ["O", 0.2321, 0.929, 0.901], ["O", 0.5966, 0.8469, 0.7725], ["O", 0.6317, 0.4531, 0.7627], ["O", 0.7393, 0.9482, 0.9144], ["O", 0.37, 0.2091, 0.9608], ["O", 0.1548, 0.339, 0.7647], ["O", 0.8106, 0.6151, 0.838], ["O", 0.809, 0.9704, 0.7233], ["Sm", 0.2341, 0.49, 0.8047], ["O", 0.6565, 0.8063, 0.8529], ["O", 0.1043, 0.1442, 0.6943], ["O", 0.0968, 0.7738, 0.8436], ["O", 0.2516, 0.8492, 0.6984], ["O", 0.1456, 0.8286, 0.6496], ["Sm", 0.4911, 0.31, 0.6763], ["O", 0.4776, 0.9921, 0.6534], ["Sm", 0.4214, 0.7041, 0.7423], ["Sm", 0.7936, 0.3167, 0.9327], ["Sm", 0.756, 0.7738, 0.7491], ["O", 0.2791, 0.1156, 0.8452], ["O", 0.5423, 0.5976, 0.9664], ["Sm", 0.9674, 0.7764, 0.8043], ["O", 0.8342, 0.1804, 0.96], ["O", 0.4307, 0.2686, 0.9036], ["O", 0.2571, 0.9463, 0.7913], ["O", 0.8062, 0.1182, 0.843], ["O", 0.9866, 0.4238, 0.8329], ["O", 0.2036, 0.8808, 0.9604], ["O", 0.4255, 0.9261, 0.7436], ["Nb", 0.176, 0.3365, 0.6893], ["Sm", 0.6702, 0.0482, 0.7494], ["O", 0.2347, 0.1491, 0.7527], ["Sm", 0.1598, 0.4897, 0.9277], ["Sm", 0.2317, 0.9553, 0.7428], ["O", 0.3585, 0.0964, 0.7005], ["O", 0.3297, 0.6812, 0.833]]}, "structure_after_r2scan": {"lattice_angstrom": [[9.567, 5.524, 0.0], [-9.567, 5.524, 0.0], [0.0, 0.0, 45.933]], "sites_fractional": [["Ga", 0.9945, 0.4947, 0.609], ["Ga", 0.1635, 0.8313, 0.6088], ["Ga", 0.0003, 0.998, 0.6094], ["Ga", 0.1647, 0.3339, 0.6089], ["Ga", 0.3325, 0.6646, 0.6106], ["Ga", 0.3248, 0.1605, 0.6092], ["Ga", 0.4968, 0.4929, 0.6098], ["Ga", 0.6654, 0.8298, 0.6121], ["Ga", 0.4946, 0.9973, 0.6133], ["Ga", 0.6613, 0.3277, 0.6095], ["Ga", 0.8301, 0.6638, 0.6031], ["Ga", 0.8307, 0.1643, 0.6114], ["N", 0.1639, 0.6638, 0.5965], ["N", 0.3308, 0.9962, 0.5962], ["N", 0.1619, 0.1663, 0.5956], ["N", 0.333, 0.4989, 0.596], ["N", 0.5005, 0.8339, 0.5979], ["N", 0.4941, 0.326, 0.5958], ["N", 0.6629, 0.6635, 0.5961], ["N", 0.8315, 0.9966, 0.5973], ["N", 0.6624, 0.1602, 0.5971], ["N", 0.8279, 0.4961, 0.5953], ["N", 0.997, 0.8304, 0.5949], ["N", 0.996, 0.3294, 0.5959], ["Ga", 0.1669, 0.6664, 0.5543], ["Ga", 0.3345, 0.0001, 0.5543], ["Ga", 0.1664, 0.1672, 0.5537], ["Ga", 0.3332, 0.5001, 0.5541], ["Ga", 0.5003, 0.8344, 0.5553], ["Ga", 0.4992, 0.3323, 0.554], ["Ga", 0.6645, 0.6668, 0.5535], ["Ga", 0.8327, 0.9998, 0.5549], ["Ga", 0.6657, 0.1646, 0.5549], ["Ga", 0.8326, 0.498, 0.5531], ["Ga", 0.0011, 0.8345, 0.5528], ["Ga", 0.9992, 0.332, 0.554], ["N", 0.0, 0.5, 0.5404], ["N", 0.1667, 0.8333, 0.5404], ["N", 0.0, 0.0, 0.5404], ["N", 0.1667, 0.3333, 0.5404], ["N", 0.3333, 0.6667, 0.5404], ["N", 0.3333, 0.1667, 0.5404], ["N", 0.5, 0.5, 0.5404], ["N", 0.6667, 0.8333, 0.5404], ["N", 0.5, 0.0, 0.5404], ["N", 0.6667, 0.3333, 0.5404], ["N", 0.8333, 0.6667, 0.5404], ["N", 0.8333, 0.1667, 0.5404], ["Ga", 0.0, 0.5, 0.4978], ["Ga", 0.1667, 0.8333, 0.4978], ["Ga", 0.0, 0.0, 0.4978], ["Ga", 0.1667, 0.3333, 0.4978], ["Ga", 0.3333, 0.6667, 0.4978], ["Ga", 0.3333, 0.1667, 0.4978], ["Ga", 0.5, 0.5, 0.4978], ["Ga", 0.6667, 0.8333, 0.4978], ["Ga", 0.5, 0.0, 0.4978], ["Ga", 0.6667, 0.3333, 0.4978], ["Ga", 0.8333, 0.6667, 0.4978], ["Ga", 0.8333, 0.1667, 0.4978], ["N", 0.1667, 0.6667, 0.4838], ["N", 0.3333, 1.0, 0.4838], ["N", 0.1667, 0.1667, 0.4838], ["N", 0.3333, 0.5, 0.4838], ["N", 0.5, 0.8333, 0.4838], ["N", 0.5, 0.3333, 0.4838], ["N", 0.6667, 0.6667, 0.4838], ["N", 0.8333, 1.0, 0.4838], ["N", 0.6667, 0.1667, 0.4838], ["N", 0.8333, 0.5, 0.4838], ["N", 0.0, 0.8333, 0.4838], ["N", 1.0, 0.3333, 0.4838], ["Ga", 0.1667, 0.6667, 0.4412], ["Ga", 0.3333, 1.0, 0.4412], ["Ga", 0.1667, 0.1667, 0.4412], ["Ga", 0.3333, 0.5, 0.4412], ["Ga", 0.5, 0.8333, 0.4412], ["Ga", 0.5, 0.3333, 0.4412], ["Ga", 0.6667, 0.6667, 0.4412], ["Ga", 0.8333, 1.0, 0.4412], ["Ga", 0.6667, 0.1667, 0.4412], ["Ga", 0.8333, 0.5, 0.4412], ["Ga", 0.0, 0.8333, 0.4412], ["Ga", 1.0, 0.3333, 0.4412], ["N", 0.0, 0.5, 0.4273], ["N", 0.1667, 0.8333, 0.4273], ["N", 0.0, 0.0, 0.4273], ["N", 0.1667, 0.3333, 0.4273], ["N", 0.3333, 0.6667, 0.4273], ["N", 0.3333, 0.1667, 0.4273], ["N", 0.5, 0.5, 0.4273], ["N", 0.6667, 0.8333, 0.4273], ["N", 0.5, 0.0, 0.4273], ["N", 0.6667, 0.3333, 0.4273], ["N", 0.8333, 0.6667, 0.4273], ["N", 0.8333, 0.1667, 0.4273], ["Ga", 0.0, 0.5, 0.3847], ["Ga", 0.1667, 0.8333, 0.3847], ["Ga", 0.0, 0.0, 0.3847], ["Ga", 0.1667, 0.3333, 0.3847], ["Ga", 0.3333, 0.6667, 0.3847], ["Ga", 0.3333, 0.1667, 0.3847], ["Ga", 0.5, 0.5, 0.3847], ["Ga", 0.6667, 0.8333, 0.3847], ["Ga", 0.5, 0.0, 0.3847], ["Ga", 0.6667, 0.3333, 0.3847], ["Ga", 0.8333, 0.6667, 0.3847], ["Ga", 0.8333, 0.1667, 0.3847], ["N", 0.1667, 0.6667, 0.3707], ["N", 0.3333, 1.0, 0.3707], ["N", 0.1667, 0.1667, 0.3707], ["N", 0.3333, 0.5, 0.3707], ["N", 0.5, 0.8333, 0.3707], ["N", 0.5, 0.3333, 0.3707], ["N", 0.6667, 0.6667, 0.3707], ["N", 0.8333, 1.0, 0.3707], ["N", 0.6667, 0.1667, 0.3707], ["N", 0.8333, 0.5, 0.3707], ["N", 0.0, 0.8333, 0.3707], ["N", 1.0, 0.3333, 0.3707], ["H", 0.3333, 1.0, 0.3485], ["H", 0.1667, 0.1667, 0.3485], ["H", 0.3333, 0.5, 0.3485], ["H", 0.5, 0.8333, 0.3485], ["H", 0.6667, 0.6667, 0.3485], ["H", 0.6667, 0.1667, 0.3485], ["H", 0.8333, 0.5, 0.3485], ["H", 0.0, 0.8333, 0.3485], ["H", 1.0, 0.3333, 0.3485], ["Ga", 0.0013, 0.5043, 0.9983], ["Ga", 0.1824, 0.8432, 0.0003], ["Ga", 0.9976, 0.9901, 0.9999], ["Ga", 0.1721, 0.3359, 0.9968], ["Ga", 0.3289, 0.6651, 0.9985], ["Ga", 0.3318, 0.1711, 0.0017], ["Ga", 0.5121, 0.5262, 0.0064], ["Ga", 0.6624, 0.8174, 0.0029], ["Ga", 0.5085, 0.0053, 0.999], ["Ga", 0.6589, 0.3411, 0.9995], ["Ga", 0.8448, 0.6712, 0.0091], ["Ga", 0.8389, 0.1686, 0.9989], ["N", 0.1665, 0.6687, 0.0139], ["N", 0.3456, 0.0104, 0.015], ["N", 0.1592, 0.1644, 0.0135], ["N", 0.3329, 0.5031, 0.0147], ["N", 0.5004, 0.8325, 0.0135], ["N", 0.4983, 0.346, 0.0151], ["N", 0.6846, 0.6737, 0.0202], ["N", 0.829, 0.9951, 0.013], ["N", 0.6733, 0.1768, 0.0128], ["N", 0.8338, 0.4987, 0.0145], ["N", 0.0125, 0.8355, 0.0161], ["N", 0.0061, 0.3383, 0.0125], ["Ga", 0.1664, 0.6667, 0.0559], ["Ga", 0.3354, 0.0012, 0.0566], ["Ga", 0.1654, 0.1673, 0.0558], ["Ga", 0.3307, 0.4997, 0.0567], ["Ga", 0.4987, 0.8332, 0.0561], ["Ga", 0.4998, 0.3341, 0.057], ["Ga", 0.6679, 0.6677, 0.0607], ["Ga", 0.8329, 1.0, 0.0559], ["Ga", 0.6676, 0.1677, 0.0555], ["Ga", 0.8335, 0.4974, 0.0572], ["Ga", 0.0037, 0.8358, 0.058], ["Ga", 0.0016, 0.3344, 0.0552], ["N", 0.0, 0.5, 0.0705], ["N", 0.1667, 0.8333, 0.0705], ["N", 0.0, 0.0, 0.0705], ["N", 0.1667, 0.3333, 0.0705], ["N", 0.3333, 0.6667, 0.0705], ["N", 0.3333, 0.1667, 0.0705], ["N", 0.5, 0.5, 0.0705], ["N", 0.6667, 0.8333, 0.0705], ["N", 0.5, 0.0, 0.0705], ["N", 0.6667, 0.3333, 0.0705], ["N", 0.8333, 0.6667, 0.0705], ["N", 0.8333, 0.1667, 0.0705], ["Ga", 0.0, 0.5, 0.1131], ["Ga", 0.1667, 0.8333, 0.1131], ["Ga", 0.0, 0.0, 0.1131], ["Ga", 0.1667, 0.3333, 0.1131], ["Ga", 0.3333, 0.6667, 0.1131], ["Ga", 0.3333, 0.1667, 0.1131], ["Ga", 0.5, 0.5, 0.1131], ["Ga", 0.6667, 0.8333, 0.1131], ["Ga", 0.5, 0.0, 0.1131], ["Ga", 0.6667, 0.3333, 0.1131], ["Ga", 0.8333, 0.6667, 0.1131], ["Ga", 0.8333, 0.1667, 0.1131], ["N", 0.1667, 0.6667, 0.127], ["N", 0.3333, 1.0, 0.127], ["N", 0.1667, 0.1667, 0.127], ["N", 0.3333, 0.5, 0.127], ["N", 0.5, 0.8333, 0.127], ["N", 0.5, 0.3333, 0.127], ["N", 0.6667, 0.6667, 0.127], ["N", 0.8333, 1.0, 0.127], ["N", 0.6667, 0.1667, 0.127], ["N", 0.8333, 0.5, 0.127], ["N", 0.0, 0.8333, 0.127], ["N", 1.0, 0.3333, 0.127], ["Ga", 0.1667, 0.6667, 0.1696], ["Ga", 0.3333, 1.0, 0.1696], ["Ga", 0.1667, 0.1667, 0.1696], ["Ga", 0.3333, 0.5, 0.1696], ["Ga", 0.5, 0.8333, 0.1696], ["Ga", 0.5, 0.3333, 0.1696], ["Ga", 0.6667, 0.6667, 0.1696], ["Ga", 0.8333, 1.0, 0.1696], ["Ga", 0.6667, 0.1667, 0.1696], ["Ga", 0.8333, 0.5, 0.1696], ["Ga", 0.0, 0.8333, 0.1696], ["Ga", 1.0, 0.3333, 0.1696], ["N", 0.0, 0.5, 0.1836], ["N", 0.1667, 0.8333, 0.1836], ["N", 0.0, 0.0, 0.1836], ["N", 0.1667, 0.3333, 0.1836], ["N", 0.3333, 0.6667, 0.1836], ["N", 0.3333, 0.1667, 0.1836], ["N", 0.5, 0.5, 0.1836], ["N", 0.6667, 0.8333, 0.1836], ["N", 0.5, 0.0, 0.1836], ["N", 0.6667, 0.3333, 0.1836], ["N", 0.8333, 0.6667, 0.1836], ["N", 0.8333, 0.1667, 0.1836], ["Ga", 0.0, 0.5, 0.2262], ["Ga", 0.1667, 0.8333, 0.2262], ["Ga", 0.0, 0.0, 0.2262], ["Ga", 0.1667, 0.3333, 0.2262], ["Ga", 0.3333, 0.6667, 0.2262], ["Ga", 0.3333, 0.1667, 0.2262], ["Ga", 0.5, 0.5, 0.2262], ["Ga", 0.6667, 0.8333, 0.2262], ["Ga", 0.5, 0.0, 0.2262], ["Ga", 0.6667, 0.3333, 0.2262], ["Ga", 0.8333, 0.6667, 0.2262], ["Ga", 0.8333, 0.1667, 0.2262], ["N", 0.1667, 0.6667, 0.2401], ["N", 0.3333, 1.0, 0.2401], ["N", 0.1667, 0.1667, 0.2401], ["N", 0.3333, 0.5, 0.2401], ["N", 0.5, 0.8333, 0.2401], ["N", 0.5, 0.3333, 0.2401], ["N", 0.6667, 0.6667, 0.2401], ["N", 0.8333, 1.0, 0.2401], ["N", 0.6667, 0.1667, 0.2401], ["N", 0.8333, 0.5, 0.2401], ["N", 0.0, 0.8333, 0.2401], ["N", 1.0, 0.3333, 0.2401], ["H", 0.3333, 1.0, 0.2623], ["H", 0.1667, 0.1667, 0.2623], ["H", 0.3333, 0.5, 0.2623], ["H", 0.5, 0.8333, 0.2623], ["H", 0.6667, 0.6667, 0.2623], ["H", 0.6667, 0.1667, 0.2623], ["H", 0.8333, 0.5, 0.2623], ["H", 0.0, 0.8333, 0.2623], ["H", 1.0, 0.3333, 0.2623], ["O", 0.3089, 0.6623, 0.9591], ["O", 0.9245, 0.3622, 0.8994], ["Sm", 0.4479, 0.4221, 0.9455], ["Nb", 0.7862, 0.4763, 0.74], ["O", 0.9992, 0.2971, 0.7076], ["O", 0.3571, 0.3906, 0.7005], ["Sm", 0.0217, 0.1395, 0.7433], ["Sm", 0.4199, 0.4008, 0.7521], ["Sm", 0.4196, 0.6395, 0.8694], ["Sm", 0.8502, 0.9974, 0.6755], ["Sm", 0.9375, 0.0495, 0.9307], ["O", 0.7796, 0.5316, 0.9015], ["Sm", 0.1759, 0.1463, 0.8015], ["O", 0.6565, 0.3204, 0.6485], ["O", 0.4695, 0.9902, 0.8437], ["O", 0.1088, 0.6592, 0.8996], ["O", 0.6366, 0.3672, 0.9607], ["O", 0.922, 0.8465, 0.9056], ["O", 0.9761, 0.5134, 0.9586], ["O", 0.6044, 0.1677, 0.9037], ["O", 0.2212, 0.4532, 0.8865], ["Sm", 0.0325, 0.7611, 0.9326], ["O", 0.4103, 0.3186, 0.799], ["O", 0.8303, 0.3432, 0.755], ["Nb", 0.1577, 0.9768, 0.6751], ["Sm", 0.808, 0.2759, 0.8055], ["Sm", 0.0605, 0.9568, 0.8677], ["O", 0.9544, 0.9137, 0.9635], ["O", 0.1742, 0.3092, 0.8318], ["O", 0.508, 0.8417, 0.6993], ["O", 0.5896, 0.1168, 0.7889], ["O", 0.2931, 0.1403, 0.6482], ["O", 0.2104, 0.3645, 0.9574], ["Sm", 0.7642, 0.9334, 0.8107], ["Sm", 0.3882, 0.0705, 0.9343], ["Sm", 0.3958, 0.8713, 0.7985], ["O", 0.9469, 0.5235, 0.7082], ["O", 0.0178, 0.8905, 0.7035], ["O", 0.6762, 0.3498, 0.8335], ["Sm", 0.4905, 0.64, 0.6773], ["Sm", 0.0034, 0.2862, 0.8633], ["Nb", 0.447, 0.9701, 0.6944], ["O", 0.6161, 0.1397, 0.7033], ["O", 0.0624, 0.1452, 0.8892], ["O", 0.2336, 0.6642, 0.7708], ["O", 0.5059, 0.4844, 0.8587], ["O", 0.8639, 0.1268, 0.7795], ["O", 0.6678, 0.4193, 0.7081], ["Sm", 0.6124, 0.3523, 0.8805], ["Sm", 0.9439, 0.5643, 0.8638], ["O", 0.8334, 0.1604, 0.6512], ["O", 0.7594, 0.743, 0.7891], ["Sm", 0.7201, 0.7038, 0.8859], ["O", 0.0082, 0.977, 0.6486], ["O", 0.9788, 0.9689, 0.8241], ["O", 0.1663, 0.3548, 0.6489], ["O", 0.3287, 0.6617, 0.6499], ["Sm", 0.2917, 0.297, 0.8736], ["Sm", 0.6379, 0.0087, 0.8761], ["O", 0.5179, 0.6119, 0.9134], ["Sm", 0.2786, 0.8444, 0.8703], ["O", 0.4381, 0.5699, 0.7836], ["O", 0.4355, 0.8175, 0.8973], ["O", 0.6776, 0.8134, 0.6516], ["Sm", 0.4663, 0.17, 0.8181], ["Sm", 0.1438, 0.6466, 0.6741], ["Sm", 0.8152, 0.3264, 0.6789], ["O", 0.0081, 0.9463, 0.7652], ["O", 0.9706, 0.4869, 0.6477], ["O", 0.2417, 0.5461, 0.7062], ["Sm", 0.6087, 0.5384, 0.8127], ["Sm", 0.5259, 0.8009, 0.9399], ["O", 0.9234, 0.6559, 0.7548], ["O", 0.505, 0.4844, 0.6487], ["O", 0.5301, 0.0057, 0.9596], ["O", 0.5741, 0.6418, 0.7245], ["Sm", 0.0769, 0.4889, 0.7417], ["O", 0.2097, 0.9481, 0.9033], ["O", 0.5867, 0.8714, 0.7759], ["O", 0.6505, 0.4613, 0.7667], ["O", 0.7256, 0.9339, 0.9125], ["O", 0.3358, 0.1942, 0.9632], ["O", 0.1552, 0.3579, 0.7646], ["O", 0.8101, 0.6538, 0.8432], ["O", 0.8053, 0.9781, 0.7238], ["Sm", 0.2271, 0.5025, 0.8055], ["O", 0.6408, 0.8112, 0.8524], ["O", 0.1077, 0.1478, 0.693], ["O", 0.0867, 0.7783, 0.8444], ["O", 0.2364, 0.848, 0.6988], ["O", 0.1403, 0.8302, 0.6483], ["Sm", 0.4805, 0.2987, 0.6758], ["O", 0.4643, 0.9904, 0.6534], ["Sm", 0.4364, 0.7191, 0.7443], ["Sm", 0.7786, 0.3026, 0.9374], ["Sm", 0.8011, 0.7818, 0.7414], ["O", 0.2729, 0.1171, 0.8471], ["O", 0.5658, 0.6595, 0.9732], ["Sm", 0.9774, 0.782, 0.8022], ["O", 0.8648, 0.1778, 0.9592], ["O", 0.4244, 0.284, 0.9089], ["O", 0.2541, 0.9678, 0.7931], ["O", 0.801, 0.1284, 0.8414], ["O", 0.9997, 0.4448, 0.8294], ["O", 0.2096, 0.8768, 0.9618], ["O", 0.4235, 0.9412, 0.7412], ["Nb", 0.1739, 0.3395, 0.6881], ["Sm", 0.6722, 0.0715, 0.7477], ["O", 0.2471, 0.1734, 0.7515], ["Sm", 0.1443, 0.5032, 0.9285], ["Sm", 0.2151, 0.9599, 0.7431], ["O", 0.3319, 0.0909, 0.6998], ["O", 0.3158, 0.6977, 0.8343]]}, "definitions": "The barrier for holes is the channel's valence edge less the insulator's, and that for electrons is the insulator's conduction edge less the channel's. By our own rule, the glass's valence edge passes over one filled level for every 20 anions, which in oxides usually puts it 0.2 to 0.7 eV under the highest, and with nitrogen can put it further. Its conduction edge passes over up to as many empty levels that are spread over fewer than ten atoms.", "run_times": ["r²SCAN and HSE06 on the channel's crystal in our DFT code (4 atoms): 11 s on 16 vCPUs (Intel Xeon).", "melt, quench and vibrations of the glass with PET-MAD, 6 runs (99 atoms): 1,096 to 3,102 s each on 4 vCPUs (AMD EPYC, Intel Xeon).", "r²SCAN relaxation of the glass in our DFT code, 6 runs (99 atoms): 190 to 900 s each on 16 vCPUs (AMD EPYC, Intel Xeon).", "levels of the glass in our DFT code, once with HSE06 and twice with dielectric-dependent PBE0, 6 runs (99 atoms): 248 to 520 s each on 16 vCPUs (AMD EPYC, Intel Xeon).", "melt and quench of the insulator on the channel with PET-MAD, 10 runs (281 atoms): 1,235 to 3,147 s each on 16 vCPUs (AMD EPYC).", "r²SCAN relaxation of the stack in our DFT code, 10 runs (371 atoms): 451 to 1,126 s each on 16 vCPUs (AMD EPYC, Intel Xeon)."]}